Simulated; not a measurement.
{"material": "amorphous SiO₂/largely crystalline HfO₂ with an oxide layer of 75% Tl and 25% Ti", "family": "dipole layers between amorphous silica and largely crystalline hafnia", "design": {"dopant": "Tl", "codopant": "Ti", "share": 25}, "added_cations_1e14_per_cm2": {"Ti": 1.81, "Tl": 5.44}, "method": "Learned potentials made this structure. NEP89 quenched the two films, and PET-MAD relaxed them, and then, with every mass set to 25 u, melted the middle of the stack at 5000 K, held it at 3200 K for 4.5 ps, cooled it to 1400 K in 9 ps and then to 100 K, and relaxed it. r²SCAN at 500 eV (PAW, Γ point, dipole correction) then relaxed it for up to 12 steps, towards 0.12 eV/Å. Atoms tagged 0 stayed where the potentials put them, and those tagged 2 moved as one body. The undoped stacks' and crystalline oxides' values were calculated beforehand in the DFT code, with the same PAW files. A threshold shift is the vacuum step of a blank, which is the same stack with a layer of HfO₂, less this stack's.", "check_against_measurements": "This method missed its check: for six elements, differences between mean shifts were 0.32 V off, where 0.25 was allowed and predicting no change gives 0.44. That supports a large change's direction, and not its size. The other quantities are unchecked. Measured with Ti alone, in other stacks: about +0.25 V for 1 nm of its oxide (Maeng et al., Applied Physics Letters 96, 082905, 2010). No measured shift was compared for Tl.", "limits": "There is no silicon channel, gate metal or fixed charge, and the layer was put at the interface by hand. The potentials have no explicit long-range electrostatics. PET-MAD's energies favour large dipoles more than r²SCAN's do, so it probably exaggerates differences between layers. The slab's free faces can set its gap. The melt's height is fixed by an assumed volume for each oxide, which the added thickness mostly repeats.", "note": "This is one small glass. Its step scatters from glass to glass by 0.6 to 1.2 V, depending on the layer, so only the mean of many is a prediction. A state's shares are as the DFT code divides it among the atoms, and another division would give other shares.", "zero_of_the_shifts": "The blank only adds HfO₂ to HfO₂, which should shift nothing, yet its vacuum step lies 0.26 ± 0.05 V from that of the stack with no layer, for an unknown cause. So the zero of these shifts is unsure by about that much, and those from the blank were mostly more negative than the measured ones.", "threshold_shift_of_all_cells_V": {"mean": -0.962, "standard_error": 0.072, "cells": 125, "mean_from_the_stack_with_no_layer": -0.69}, "r2SCAN": {"vacuum_step_hafnia_less_silica_eV": -2.002, "slab_gap_eV": 2.041, "highest_filled_state_shares": {"O": 0.91, "Si": 0.04, "Hf": 0.0, "Tl": 0.05, "Ti": 0.0}, "lowest_empty_state_shares": {"O": 0.29, "Si": 0.0, "Hf": 0.11, "Tl": 0.03, "Ti": 0.57}, "threshold_shift_V": 1.051, "largest_force_left_eV_per_angstrom": 0.097, "dopants": {"Ti": {"effective_coordination_number": 4.09, "oxygen_bond_angstrom": 1.83, "share_of_its_oxygens_on_Si": 0.33, "share_of_its_oxygens_on_Hf": 0.67}, "Tl": {"effective_coordination_number": 3.06, "oxygen_bond_angstrom": 2.581, "share_of_its_oxygens_on_Si": 0.5, "share_of_its_oxygens_on_Hf": 0.55}}, "Si_O_Si_bridges": 43, "oxygens_on_one_Si": 10, "O_O_bonds": 0}, "structure_from_the_learned_potentials": {"cell_angstrom": [10.5, 10.5, 29.0], "elements": "O O O O Si O O Si O O O Si O O Si O O Si O O O O O O O O O O Si O Si O Si O O Si O Si O O O O Si O Si O O Si O O Si Si Si O O Si O O O O O Si Si O Si Si O Si Si Si O O O O O O O O O O Hf Hf Hf Hf Hf O Hf O O Hf Hf O O O O O O O O Hf O O O Hf Hf O Hf O O Hf Hf O Hf O O Hf O O O O O O Hf O O Hf Hf Hf O O Hf Hf Hf O Hf O O O O O O O O O Tl O Ti Ti Tl O Tl O Tl O O O O Tl Tl", "tags": "010000101011000010001100101101100111011101101010101010001111111000110110212121212221211122121222221122121221111222212111122112112111222211111221111111111111111", "positions_angstrom": [[1.927, 1.31, 7.632], [7.281, 10.247, 11.586], [3.949, 4.829, 5.861], [0.362, 1.265, 5.511], [1.901, 1.433, 5.999], [4.692, 8.739, 5.377], [8.843, 6.804, 14.189], [2.369, 4.428, 5.991], [3.296, 2.087, 13.991], [0.579, 6.617, 7.435], [0.213, 6.762, 11.573], [7.457, 6.088, 13.887], [9.398, 4.539, 7.212], [5.057, 4.369, 8.062], [8.849, 8.543, 6.057], [2.846, 0.21, 5.485], [0.897, 10.481, 9.792], [0.757, 1.27, 8.748], [10.086, 7.746, 5.335], [2.122, 8.178, 5.856], [1.094, 7.312, 14.062], [9.59, 4.436, 11.894], [7.41, 8.107, 5.424], [7.438, 3.297, 8.437], [5.558, 2.631, 10.011], [5.612, 6.641, 6.67], [4.462, 8.011, 9.596], [2.559, 7.943, 11.771], [5.364, 5.053, 6.631], [1.651, 4.689, 11.116], [4.794, 2.604, 11.425], [6.166, 9.104, 7.495], [8.04, 3.655, 6.96], [3.242, 2.686, 11.068], [10.274, 5.218, 9.471], [0.615, 10.451, 11.4], [9.86, 1.13, 7.944], [1.881, 1.545, 13.488], [5.14, 1.141, 12.035], [0.893, 2.506, 9.837], [2.357, 2.89, 5.437], [9.743, 0.794, 11.641], [5.797, 5.405, 11.591], [6.804, 4.389, 6.15], [1.698, 3.076, 11.132], [1.598, 4.3, 7.446], [4.941, 9.027, 11.908], [5.981, 8.136, 6.187], [7.812, 2.175, 12.527], [1.528, 5.65, 5.236], [5.701, 10.315, 11.256], [9.491, 1.085, 6.357], [6.125, 3.847, 9.148], [8.904, 10.156, 5.905], [3.611, 9.394, 7.683], [0.962, 7.053, 5.917], [5.274, 3.958, 12.239], [0.267, 9.091, 12.167], [4.477, 6.329, 11.575], [1.933, 0.502, 12.198], [6.426, 5.094, 10.142], [8.339, 0.636, 12.443], [4.06, 7.845, 11.175], [8.875, 8.168, 7.631], [4.966, 9.235, 8.574], [0.256, 5.11, 7.95], [6.914, 6.25, 12.368], [0.133, 5.286, 11.03], [3.306, 9.262, 6.083], [1.091, 7.744, 12.511], [5.424, 10.366, 9.657], [8.444, 2.309, 6.137], [2.544, 6.67, 23.702], [0.522, 7.59, 17.669], [2.54, 1.421, 23.705], [8.666, 0.707, 17.296], [6.042, 9.11, 23.76], [0.755, 0.023, 18.074], [4.289, 1.46, 21.75], [2.529, 0.267, 20.198], [9.542, 5.299, 22.23], [4.292, 2.713, 23.335], [0.793, 7.962, 23.332], [9.673, 0.678, 15.425], [7.791, 7.963, 23.332], [4.342, 0.06, 18.147], [0.937, 6.976, 19.584], [5.73, 8.128, 19.808], [7.791, 1.463, 21.75], [0.792, 2.712, 23.333], [9.672, 9.276, 17.906], [2.542, 9.111, 23.764], [10.149, 5.34, 16.593], [0.793, 4.184, 21.944], [0.788, 1.462, 21.748], [2.542, 3.862, 23.762], [9.54, 6.667, 23.702], [7.789, 6.712, 21.748], [7.65, 4.467, 14.001], [10.161, 7.158, 15.664], [6.04, 6.669, 23.702], [9.542, 3.858, 23.756], [10.341, 2.85, 18.49], [2.544, 0.049, 22.235], [6.721, 6.774, 16.8], [6.042, 1.42, 23.705], [6.042, 5.299, 22.231], [7.771, 3.184, 19.105], [7.676, 6.16, 18.72], [7.814, 7.662, 19.928], [4.094, 1.448, 19.579], [7.791, 9.436, 21.944], [6.042, 0.049, 22.235], [9.542, 9.107, 23.756], [6.042, 3.861, 23.759], [7.957, 1.203, 19.278], [4.29, 6.71, 21.745], [5.748, 8.531, 17.049], [7.289, 4.635, 16.894], [10.209, 9.28, 15.887], [5.736, 5.321, 20.24], [4.292, 4.184, 21.945], [4.291, 7.961, 23.332], [1.005, 0.932, 14.678], [8.473, 7.743, 16.799], [7.792, 2.713, 23.333], [4.16, 6.684, 19.621], [9.279, 4.501, 18.172], [4.292, 9.434, 21.946], [2.503, 5.555, 20.06], [0.898, 1.397, 19.505], [6.152, 4.339, 18.585], [9.543, 0.049, 22.233], [0.796, 9.435, 21.946], [2.542, 5.298, 22.232], [7.791, 4.185, 21.943], [7.701, 9.455, 18.821], [9.56, 0.463, 20.104], [6.105, 0.562, 19.959], [9.737, 8.212, 19.792], [2.49, 2.592, 19.191], [9.542, 1.417, 23.705], [0.791, 6.71, 21.748], [9.396, 2.624, 14.808], [2.346, 4.075, 17.436], [8.505, 0.078, 13.944], [5.752, 9.486, 18.54], [8.924, 3.409, 13.273], [2.523, 9.161, 16.908], [9.997, 5.449, 19.801], [6.584, 2.78, 15.524], [6.279, 6.514, 14.897], [8.385, 7.904, 9.738], [4.986, 5.962, 17.853], [2.711, 7.963, 19.226], [1.094, 2.774, 12.653], [5.001, 2.817, 18.364], [3.05, 4.693, 13.966], [4.658, 0.102, 14.691]]}, "structure_after_r2SCAN": {"cell_angstrom": [10.5, 10.5, 29.0], "elements": "O O O O Si O O Si O O O Si O O Si O O Si O O O O O O O O O O Si O Si O Si O O Si O Si O O O O Si O Si O O Si O O Si Si Si O O Si O O O O O Si Si O Si Si O Si Si Si O O O O O O O O O O Hf Hf Hf Hf Hf O Hf O O Hf Hf O O O O O O O O Hf O O O Hf Hf O Hf O O Hf Hf O Hf O O Hf O O O O O O Hf O O Hf Hf Hf O O Hf Hf Hf O Hf O O O O O O O O O Tl O Ti Ti Tl O Tl O Tl O O O O Tl Tl", "tags": "010000101011000010001100101101100111011101101010101010001111111000110110212121212221211122121222221122121221111222212111122112112111222211111221111111111111111", "positions_angstrom": [[1.927, 1.31, 7.632], [7.342, 10.285, 11.524], [3.949, 4.829, 5.861], [0.362, 1.265, 5.511], [1.901, 1.433, 5.999], [4.692, 8.739, 5.377], [8.974, 6.799, 14.139], [2.369, 4.428, 5.991], [3.415, 2.133, 13.914], [0.579, 6.617, 7.435], [0.314, 6.81, 11.523], [7.583, 6.107, 13.807], [9.398, 4.539, 7.212], [5.057, 4.369, 8.062], [8.849, 8.543, 6.057], [2.846, 0.21, 5.485], [0.92, 10.477, 9.773], [0.757, 1.27, 8.748], [10.086, 7.746, 5.335], [2.122, 8.178, 5.856], [1.239, 7.342, 14.009], [9.69, 4.489, 11.89], [7.41, 8.107, 5.424], [7.438, 3.297, 8.437], [5.604, 2.638, 10.015], [5.612, 6.641, 6.67], [4.526, 7.995, 9.588], [2.646, 7.986, 11.721], [5.364, 5.053, 6.631], [1.724, 4.721, 11.043], [4.849, 2.625, 11.426], [6.166, 9.104, 7.495], [8.04, 3.655, 6.96], [3.307, 2.718, 11.03], [10.284, 5.235, 9.466], [0.682, 10.478, 11.385], [9.86, 1.13, 7.944], [1.993, 1.597, 13.429], [5.191, 1.153, 12.019], [0.927, 2.512, 9.825], [2.357, 2.89, 5.437], [9.814, 0.827, 11.628], [5.88, 5.416, 11.578], [6.804, 4.389, 6.15], [1.766, 3.109, 11.086], [1.598, 4.3, 7.446], [5.036, 9.041, 11.891], [5.981, 8.136, 6.187], [7.862, 2.207, 12.466], [1.528, 5.65, 5.236], [5.755, 10.343, 11.223], [9.491, 1.085, 6.357], [6.133, 3.856, 9.138], [8.904, 10.156, 5.905], [3.611, 9.394, 7.683], [0.962, 7.053, 5.917], [5.35, 3.979, 12.236], [0.354, 9.128, 12.175], [4.568, 6.356, 11.617], [2.011, 0.545, 12.144], [6.44, 5.117, 10.106], [8.393, 0.669, 12.396], [4.154, 7.857, 11.17], [8.875, 8.168, 7.631], [4.966, 9.235, 8.574], [0.256, 5.11, 7.95], [7.045, 6.259, 12.289], [0.214, 5.328, 11.0], [3.306, 9.262, 6.083], [1.194, 7.782, 12.46], [5.412, 10.385, 9.639], [8.444, 2.309, 6.137], [2.725, 6.773, 23.577], [0.704, 7.691, 17.556], [2.721, 1.524, 23.58], [8.82, 0.803, 17.215], [6.223, 9.213, 23.636], [0.929, 0.126, 17.932], [4.47, 1.564, 21.626], [2.703, 0.352, 20.068], [9.724, 5.402, 22.105], [4.474, 2.817, 23.21], [0.974, 8.066, 23.207], [9.791, 0.737, 15.341], [7.972, 8.066, 23.207], [4.534, 0.135, 18.023], [1.129, 7.068, 19.464], [5.916, 8.188, 19.702], [7.972, 1.566, 21.625], [0.974, 2.816, 23.208], [9.846, 9.37, 17.817], [2.724, 9.214, 23.639], [10.362, 5.422, 16.493], [0.975, 4.287, 21.819], [0.969, 1.565, 21.624], [2.724, 3.965, 23.637], [9.722, 6.77, 23.578], [7.971, 6.816, 21.623], [7.72, 4.482, 13.947], [10.311, 7.229, 15.582], [6.222, 6.773, 23.577], [9.724, 3.962, 23.631], [10.613, 2.988, 18.334], [2.726, 0.152, 22.11], [6.896, 6.845, 16.69], [6.223, 1.524, 23.58], [6.223, 5.402, 22.106], [8.0, 3.252, 18.99], [7.853, 6.23, 18.629], [7.997, 7.745, 19.81], [4.282, 1.515, 19.464], [7.973, 9.539, 21.82], [6.223, 0.153, 22.11], [9.724, 9.21, 23.631], [6.224, 3.964, 23.634], [8.102, 1.276, 19.195], [4.471, 6.814, 21.62], [5.918, 8.6, 16.939], [7.505, 4.708, 16.787], [10.344, 9.347, 15.791], [5.92, 5.378, 20.12], [4.473, 4.287, 21.82], [4.473, 8.064, 23.207], [1.125, 0.992, 14.625], [8.63, 7.821, 16.731], [7.974, 2.817, 23.208], [4.355, 6.746, 19.492], [9.477, 4.581, 18.053], [4.473, 9.537, 21.821], [2.69, 5.636, 19.937], [1.088, 1.494, 19.367], [6.37, 4.409, 18.474], [9.725, 0.152, 22.108], [0.977, 9.538, 21.821], [2.724, 5.402, 22.107], [7.973, 4.289, 21.818], [7.87, 9.547, 18.725], [9.74, 0.566, 19.972], [6.267, 0.616, 19.885], [9.922, 8.302, 19.684], [2.704, 2.665, 19.065], [9.724, 1.52, 23.58], [0.972, 6.813, 21.623], [9.488, 2.669, 14.746], [2.53, 4.153, 17.325], [8.566, 0.122, 13.902], [5.924, 9.549, 18.426], [8.987, 3.43, 13.209], [2.686, 9.236, 16.749], [10.192, 5.545, 19.676], [6.704, 2.796, 15.488], [6.409, 6.566, 14.809], [8.44, 7.906, 9.737], [5.178, 6.007, 17.735], [2.917, 8.028, 19.079], [1.192, 2.821, 12.615], [5.245, 2.869, 18.284], [3.172, 4.775, 13.922], [4.813, 0.147, 14.628]]}, "run_times": ["melt and quench of 2 cells with the learned potential PET-MAD, 64 runs (159 atoms): 1,997 to 5,311 s each on 4 vCPUs (AMD EPYC, Intel Xeon).", "r²SCAN relaxation, 125 runs (159 atoms): 112 to 1,273 s each on 16 vCPUs (AMD EPYC, Intel Xeon).", "HSE06 single point, 4 runs (159 atoms): 459 to 720 s each on 16 vCPUs (AMD EPYC)."]}